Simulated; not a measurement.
{"formula": "CsDyS2", "space_group": "R-3m", "property": "band gap", "method": {"name": "HSE06, without phonons or spin–orbit coupling", "program": "our DFT code", "known_error": "In our tests on six semiconductors with 4f electrons in the core, HSE06's gap was narrower than the measured one, mostly an edge of absorption, by 0.35 eV on average and by up to 0.6."}, "notes": ["Real 4f levels can lie within the gap, and absorb light below it.", "Coordinates of k are in the reciprocal axes of the conventional cell.", "The remaining notes are on the crystal's structure and ground state.", "Dy is calculated as trivalent, with its 4f electrons held in the core, so their moment and levels are left out. Its PAW file is pslibrary's, regenerated with an added f projector that was set by agreement with VASP."], "values": {"band_gap_eV": 2.99, "gap_type": "indirect", "valence_top_at": "Γ", "conduction_bottom_at": "zone-boundary point k = (0, 0.5, 1)", "least_direct_gap_eV": 3.62, "least_direct_gap_at": "zone-boundary point k = (0, 0.5, 1)"}, "structure": {"cell": {"a": 4.052, "c": 24.061}, "sites": [["Cs", "3a", 0, 0, 0], ["Dy", "3b", 0, 0, 0.5], ["S", "6c", 0, 0, 0.2276]], "relaxed_in": "r²SCAN+rVV10", "starting_structure": "a calculated one from the Materials Project"}, "ground_state": {"method": "r²SCAN+rVV10", "program": "our DFT code", "energy_above_hull_meV_per_atom": 0, "band_gap_eV": 2.4, "magnetic_order_without_4f_moments": "none"}, "run_times": {"this_property": ["Our DFT code, HSE06 single point with band energies (4 atoms, 100 k-points, bands at 1 k-point): 21 s on 16 vCPUs (AMD EPYC)."]}}